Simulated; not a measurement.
{"formula": "La4In5Ge2", "space_group": "P2/m", "property": "orbital make-up of the electronic states", "method": {"name": "r²SCAN, with Löwdin's projections of the states", "program": "our DFT code", "known_error": "In our tests on 61 crystals, our DFT code and VASP agreed within 0.05 eV on a centre and 1 point on a share nine times in ten, but another choice of orbitals often changes a share by 10 to 60% of itself, and typically moves a centre by 0.1 eV, or by 0.3 for an early metal's d and 0.7 for a metal's p."}, "notes": ["Our DFT code projects the states on free atoms' orbitals, made orthogonal by Löwdin's method, and our own script averages over energy, so counts and shares are approximate.", "A shell's centre is the mean energy of the middle 80% of its filled states, over all its element's atoms, and its marks are the means around their 10% and 90% points. Its count includes its share of the bonds, so a formally empty shell has one too.", "Energies are from the Fermi level, and states are counted down to −12 eV, or −17 for La 5d, In 5s, In 5p, Ge 4s and Ge 4p. A shell may have gaps between its marks, so its centre is a mean and needn't be a level. Weight in a distant band can pull a mark far out, and the centre too.", "Densities of states are of both spins, and are converged to about 5%, except beside narrow peaks and in dips. Those at the Fermi level are averaged over about 0.1 eV, so beside a steep edge they take in its tail.", "The rest of the states lies in shells that aren't named, such as most elements' outer s, or in no orbital, as between the atoms. Most metals' empty p shells aren't projected on, so their neighbours' counts and shares take in part of that weight.", "The d shell of La is wide enough to take in part of the neighbours' states, so its weight in the filled states and at the Fermi level can be too high.", "The f shell of La is empty in the free atom, so its count is mixed in from other states, and its weight in the filled states and at the Fermi level depends much on the projection.", "These states are calculated without spin–orbit coupling, which would split In 5p."], "structure": {"cell": {"a": 7.661, "b": 4.633, "c": 8.865, "beta": 92.08}, "sites": [["La", "2m", 0.2646, 0, 0.595], ["La", "2m", 0.2903, 0, 0.1413], ["In", "1b", 0, 0.5, 0], ["In", "2n", 0.0508, 0.5, 0.3384], ["In", "2n", 0.3648, 0.5, 0.8715], ["Ge", "2n", 0.4197, 0.5, 0.3742]], "relaxed_in": "r²SCAN", "starting_structure": "a calculated one from the Alexandria database"}, "values": {"filled_shells": {"La 5d": {"electrons_per_atom": 2.1, "centre_eV": -1.7, "lower_mark_eV": -6.1, "upper_mark_eV": -0.2}, "La 4f": {"electrons_per_atom": 0.1, "centre_eV": -1.37, "lower_mark_eV": -4.4, "upper_mark_eV": -0.2}, "In 5s": {"electrons_per_atom": 1.1, "centre_eV": -5.26, "lower_mark_eV": -7.4, "upper_mark_eV": -1.8}, "In 5p": {"electrons_per_atom": 2.0, "centre_eV": -2.0, "lower_mark_eV": -6.0, "upper_mark_eV": -0.4}, "Ge 4s": {"electrons_per_atom": 1.3, "centre_eV": -8.61, "lower_mark_eV": -10.0, "upper_mark_eV": -4.4}, "Ge 4p": {"electrons_per_atom": 2.8, "centre_eV": -2.64, "lower_mark_eV": -6.2, "upper_mark_eV": -1.0}}, "states_at_the_fermi_level_per_eV_per_atom": 0.56, "mean_states_per_eV_per_atom_in_ranges_from_the_fermi_level": {"−1.5 to 0 eV": 0.75, "−0.3 to 0 eV": 0.66, "0 to 0.3 eV": 0.51, "0 to 1.5 eV": 0.61}, "shares_at_the_fermi_level_percent": {"La 5d": 51, "In 5p": 31, "Ge 4p": 5, "La 4f": 5, "In 5s": 4, "Ge 4s": 1, "the rest": 3}, "states_at_the_fermi_level_per_eV_per_atom_of_its_element": {"La 5d": 0.78, "La 4f": 0.073, "In 5s": 0.05, "In 5p": 0.38, "Ge 4s": 0.021, "Ge 4p": 0.16}}, "ground_state": {"method": "r²SCAN", "program": "our DFT code", "energy_above_hull_meV_per_atom": 68, "magnetic_order": "none"}, "notes_on_the_results": {"notes": ["Within 1.5 eV of the Fermi level the density of states, per eV and atom and averaged over about 0.1 eV, is highest (1.15) at the upper end of that range. Within 1.5 eV of the Fermi level it is lowest (0.28) at +0.55 eV."]}, "run_times": {"this_property": ["Our DFT code, r²SCAN single point with density of states (11 atoms, 160 k-points, 1,008-point k-mesh for the density of states): 48 s on 16 vCPUs (AMD EPYC)."]}}